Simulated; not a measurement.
{"series": "Loss of NMe2 from Zr(NMe2)ₙ as a radical, in the gas", "what_changes": "the number of ligands, n", "about": "These values are gathered from the members' own records, and the series may have further members that aren't given here. A pair of members is compared in the methods that have both. The methods disagree on it if two put it in opposite orders, each by more than any stated margin, and it's otherwise too close to tell if one is within that margin. Signs are counted likewise. A percentage is null where the mean size is within the margin. Agreement between methods doesn't show that they're right.", "quantities": [{"quantity": "the reaction's enthalpy at 298 K, in kJ/mol", "methods_and_checks": ["Single points, in Gaussian bases, on PBE0-D3(BJ) structures, with shared vibrational and spin–orbit terms. CCSD(T) is in a triple-zeta basis, with MP2's correction to quadruple zeta. A member may never have been made. The check that follows covers only the members that are marked as within it. On 30 measured transition metals' bond enthalpies (nearly all to F, Cl or methyl, and none of them to Zr or Hf), ωB97M-V is off by a mean of 18 kJ/mol (4.8%), and passes the marks that were set beforehand."], "members": [{"member": "Zr(NMe2)4", "ωB97M-V": 367.7, "PBE0-D3(BJ)": 350.6, "r²SCAN-D4": 339.1, "ωB97M(2)": 370.3, "CCSD(T)": 369.7}, {"member": "Zr(NMe2)3", "note": "In ωB97M-V, Zr(NMe2)2 is a mixture of spins (⟨S²⟩ is 0.50, against 0.00 for a pure singlet), and its energy isn't corrected for that. The methods disagree on the spin of Zr(NMe2)2: the triplet is lower in r²SCAN-D4. Every value is for the singlet.", "ωB97M-V": 373.7, "PBE0-D3(BJ)": 370.0, "r²SCAN-D4": 360.2, "ωB97M(2)": 385.2, "CCSD(T)": 377.3}, {"member": "Zr(NMe2)2", "note": "In ωB97M-V, Zr(NMe2)2 is a mixture of spins (⟨S²⟩ is 0.50, against 0.00 for a pure singlet), and its energy isn't corrected for that. The methods disagree on the spin of Zr(NMe2)2: the triplet is lower in r²SCAN-D4. Every value is for the singlet. The methods disagree on the spin of Zr(NMe2): the quartet is lower in r²SCAN-D4. Every value is for the doublet.", "ωB97M-V": 368.1, "PBE0-D3(BJ)": 377.4, "r²SCAN-D4": 372.9, "ωB97M(2)": 378.4, "CCSD(T)": 380.4}, {"member": "Zr(NMe2)", "note": "The methods disagree on the spin of Zr(NMe2): the quartet is lower in r²SCAN-D4. Every value is for the doublet. Zr has a degenerate ground state, whose spin–orbit lowering (about 9 kJ/mol to first order) is treated only roughly, and may be missed in part or wholly. Every method shares that error. The methods disagree on the spin of Zr: the quintet is lower in PBE0-D3(BJ) and r²SCAN-D4. Every value is for the triplet.", "ωB97M-V": 328.4, "PBE0-D3(BJ)": 334.9, "r²SCAN-D4": 327.8, "ωB97M(2)": 339.4, "CCSD(T)": 344.5}], "agreement": {"margin": 4.0, "all methods": {"on_each_member's_sign": {"agree": 4, "disagree": 0}, "on_each_pair's_order": {"agree": 4, "disagree": 1, "too_close_to_tell": 1}}, "PBE0-D3(BJ) against ωB97M-V": {"on_each_member's_sign": {"agree": 4, "disagree": 0}, "on_each_pair's_order": {"agree": 4, "disagree": 1, "too_close_to_tell": 1}, "mean_difference": -1.25, "mean_absolute_difference_as_percent_of_the_mean_size": 2.5, "mean_absolute_difference_in_changes_between_members_as_percent_of_their_mean_size": 65.6}, "r²SCAN-D4 against ωB97M-V": {"on_each_member's_sign": {"agree": 4, "disagree": 0}, "on_each_pair's_order": {"agree": 4, "disagree": 1, "too_close_to_tell": 1}, "mean_difference": -9.47, "mean_absolute_difference_as_percent_of_the_mean_size": 3.3, "mean_absolute_difference_in_changes_between_members_as_percent_of_their_mean_size": 83.0}, "ωB97M(2) against ωB97M-V": {"on_each_member's_sign": {"agree": 4, "disagree": 0}, "on_each_pair's_order": {"agree": 5, "disagree": 0, "too_close_to_tell": 1}, "mean_difference": 8.85, "mean_absolute_difference_as_percent_of_the_mean_size": 2.5, "mean_absolute_difference_in_changes_between_members_as_percent_of_their_mean_size": 20.1}, "CCSD(T) against ωB97M-V": {"on_each_member's_sign": {"agree": 4, "disagree": 0}, "on_each_pair's_order": {"agree": 4, "disagree": 0, "too_close_to_tell": 2}, "mean_difference": 8.5, "mean_absolute_difference_as_percent_of_the_mean_size": 2.4, "mean_absolute_difference_in_changes_between_members_as_percent_of_their_mean_size": 37.4}}}, {"quantity": "the length of the bond that breaks, in Å", "methods_and_checks": ["Relaxed in PBE0-D3(BJ), in the DFT code. On 33 measured gas-phase bond lengths, PBE0-D3(BJ) is off by a mean of 0.009 Å (0.5%), and passes the marks that were set beforehand."], "members": [{"member": "Zr(NMe2)4", "PBE0-D3(BJ)": 2.056}, {"member": "Zr(NMe2)3", "PBE0-D3(BJ)": 2.038}, {"member": "Zr(NMe2)2", "PBE0-D3(BJ)": 2.0}, {"member": "Zr(NMe2)", "PBE0-D3(BJ)": 1.971}]}]}